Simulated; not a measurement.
{"material": "β-Ga₂O₃/β-AlGaO₃ on β-Ga₂O₃(001)", "family": "junctions of β-Ga₂O₃'s alloys", "design": {"substrate": "beta-Ga2O3", "face": "001", "first": "beta-Ga2O3", "second": "beta-AlGaO3"}, "junction": "β-Ga₂O₃/β-AlGaO₃ on β-Ga₂O₃(001)", "structure": "β-gallia", "substrate": "β-Ga₂O₃", "face": "(001)", "method": {"program": "dft", "version": "0.2.0 for most permittivities and relaxations of superlattices", "settings": "PAW at 520 eV. Each layer is relaxed in r²SCAN as a strained bulk crystal. Its band edges are those of a dielectric-dependent hybrid, which is PBE0 with its share of exact exchange set once to the inverse of the layer's electronic permittivity in r²SCAN. r²SCAN adds the shifts from a finer k-mesh and from spin–orbit coupling. The potentials at the atoms of an r²SCAN superlattice line up the two layers, whose middles are held while the interfaces relax, and the barriers are the mean of its two interfaces'."}, "check_against_measurements": {"summary": "The barrier for electrons was compared with 10 measured junctions of β-(Al,Ga)₂O₃ on β-Ga₂O₃ (Bhuiyan et al., 2020, 2021 and 2023; Wakabayashi et al., 2018), each a valence offset from photoemission plus measured gaps, with up to 52% Al, which was rounded to eighths. Its mean error was 0.07 eV in a value and 0.12 eV in a change between two junctions, but nine of the ten come from one laboratory and are uncertain by 0.15 to 0.2 eV, and four are on (100), which isn't offered here since its calculated value depends by up to 0.2 eV on where the alloy's cell is cut. The barrier for holes, on which the type of alignment rests, failed its check, and the face's effect, alloys with In or more Al, other substrates and the gaps are unchecked.", "properties": {"barrier for electrons": {"bar": "met", "least_change_taken_as_resolved": "0.2 eV"}}, "failed": {"barrier for holes": "an error in a change of 0.133 eV, against a bar of 0.06 and 0.125 for predicting no change"}}, "warnings": "An alloy is one small ordered cell, the interfaces are undoped, and the atoms don't vibrate. Whether a layer could be grown, or would relax its strain, separate or take another structure, is untested.", "definitions": "The barrier for electrons is the second layer's conduction edge less the first's, and that for holes is the first's valence edge less the second's. Of the four methods, the last is the result, and the only one that the check against measurements speaks of. The substrate only sets the lattice in the plane. Strain is positive under tension, against a lattice that in an alloy is interpolated linearly between calculated ones.", "barriers_from_the_first_layer_into_the_second_eV": {"r²SCAN": {"electrons": 0.783, "holes": -0.104}, "HSE06": {"electrons": 0.736, "holes": -0.081}, "dielectric-dependent hybrid": {"electrons": 0.864, "holes": 0.14}, "that hybrid with spin–orbit coupling": {"electrons": 0.863, "holes": 0.14}}, "calculated_alignment": "straddling (type I)", "layers": [{"material": "β-Ga₂O₃", "is_an_ordered_model_of_an_alloy": false, "strains_along_the_cell_vectors_in_the_plane_percent": [0.0, 0.0], "principal_strains_in_the_plane_percent": [0.0, 0.0], "strain_along_the_growth_percent": -0.01, "mean_bonds_A": {"Ga–O": 1.998, "Ga–O in tetrahedra": 1.844}, "electronic_permittivity_r2scan": 3.77, "share_of_exact_exchange": 0.265, "orbitals_of_the_edges_r2scan": {"valence": {"O 2p": 0.986, "Ga 4p": 0.005, "Ga 3d": 0.007}, "conduction": {"O 2s": 0.318, "O 2p": 0.009, "Ga 4s": 0.66, "Ga 4p": 0.012}}, "gap_eV": {"r²SCAN": 3.023, "HSE06": 4.17, "dielectric-dependent hybrid": 5.04, "that hybrid with spin–orbit coupling": 5.041}, "structure_before_relaxing_A": {"symbols": ["O", "O", "O", "O", "O", "O", "O", "O", "O", "O", "O", "O", "Ga", "Ga", "Ga", "Ga", "Ga", "Ga", "Ga", "Ga"], "cell": [[12.254, 0.0, 0.0], [0.0, 3.039, 0.0], [-1.386625, 0.0, 5.641077]], "positions": [[1.869381, 0.0, 0.620518], [7.996381, 1.5195, 0.620518], [5.721621, 0.0, 1.449757], [11.848621, 1.5195, 1.449757], [9.528103, 0.0, 2.465151], [3.401103, 1.5195, 2.465151], [1.339272, 0.0, 3.175926], [7.466272, 1.5195, 3.175926], [5.145753, 0.0, 4.19132], [-0.981247, 1.5195, 4.19132], [8.997993, 0.0, 5.020559], [2.870993, 1.5195, 5.020559], [7.65224, 0.0, 1.771298], [1.52524, 1.5195, 1.771298], [3.215135, 0.0, 3.869779], [9.342135, 1.5195, 3.869779], [10.866882, 0.0, 1.156421], [4.739882, 1.5195, 1.156421], [0.000493, 0.0, 4.484656], [6.127493, 1.5195, 4.484656]]}, "structure_after_relaxing_A": {"symbols": ["O", "O", "O", "O", "O", "O", "O", "O", "O", "O", "O", "O", "Ga", "Ga", "Ga", "Ga", "Ga", "Ga", "Ga", "Ga"], "cell": [[12.254, 0.0, 0.0], [0.0, 3.039, 0.0], [-1.386338, 0.0, 5.640738]], "positions": [[1.861229, -0.0, 0.615715], [7.988229, 1.5195, 0.615715], [5.726313, -0.0, 1.445238], [11.853313, 1.5195, 1.445238], [9.524832, -0.0, 2.462098], [3.397832, 1.5195, 2.462098], [1.34283, -0.0, 3.178639], [7.46983, 1.5195, 3.178639], [5.141349, -0.0, 4.1955], [-0.985651, 1.5195, 4.1955], [9.006433, -0.0, 5.025023], [2.879433, 1.5195, 5.025023], [7.636168, -0.0, 1.773907], [1.509168, 1.5195, 1.773907], [3.231494, -0.0, 3.866831], [9.358494, 1.5195, 3.866831], [10.86025, -0.0, 1.157464], [4.73325, 1.5195, 1.157464], [0.007411, -0.0, 4.483274], [6.134411, 1.5195, 4.483274]]}}, {"material": "β-AlGaO₃", "is_an_ordered_model_of_an_alloy": true, "strains_along_the_cell_vectors_in_the_plane_percent": [1.85, 2.19], "principal_strains_in_the_plane_percent": [1.85, 2.19], "strain_along_the_growth_percent": -1.2, "mean_bonds_A": {"Al–O": 1.953, "Ga–O in tetrahedra": 1.854}, "electronic_permittivity_r2scan": 3.37, "share_of_exact_exchange": 0.297, "orbitals_of_the_edges_r2scan": {"valence": {"O 2p": 0.987, "Ga 3d": 0.01}, "conduction": {"O 2s": 0.306, "O 2p": 0.055, "Al 3s": 0.208, "Ga 4s": 0.427}}, "gap_eV": {"r²SCAN": 3.703, "HSE06": 4.825, "dielectric-dependent hybrid": 6.044, "that hybrid with spin–orbit coupling": 6.044}, "structure_before_relaxing_A": {"symbols": ["O", "O", "O", "O", "O", "O", "O", "O", "O", "O", "O", "O", "Al", "Al", "Al", "Al", "Ga", "Ga", "Ga", "Ga"], "cell": [[12.254, 0.0, 0.0], [0.0, 3.039, 0.0], [-1.359069, 0.0, 5.479847]], "positions": [[1.872412, 0.0, 0.602783], [7.999412, 1.5195, 0.602783], [5.728703, 0.0, 1.408321], [11.855703, 1.5195, 1.408321], [9.540145, 0.0, 2.394693], [3.413145, 1.5195, 2.394693], [1.354786, 0.0, 3.085154], [7.481786, 1.5195, 3.085154], [5.166228, 0.0, 4.071526], [-0.960772, 1.5195, 4.071526], [9.022519, 0.0, 4.877064], [2.895519, 1.5195, 4.877064], [7.660892, 0.0, 1.720672], [1.533892, 1.5195, 1.720672], [3.234039, 0.0, 3.759175], [9.361039, 1.5195, 3.759175], [10.872531, 0.0, 1.123369], [4.745531, 1.5195, 1.123369], [0.0224, 0.0, 4.356478], [6.1494, 1.5195, 4.356478]]}, "structure_after_relaxing_A": {"symbols": ["O", "O", "O", "O", "O", "O", "O", "O", "O", "O", "O", "O", "Al", "Al", "Al", "Al", "Ga", "Ga", "Ga", "Ga"], "cell": [[12.254, 0.0, 0.0], [0.0, 3.039, 0.0], [-1.439284, 0.0, 5.479322]], "positions": [[1.796307, -0.0, 0.633096], [7.923307, 1.5195, 0.633096], [5.776248, -0.0, 1.439448], [11.903248, 1.5195, 1.439448], [9.463234, 0.0, 2.381078], [3.336234, 1.5195, 2.381078], [1.351483, -0.0, 3.098244], [7.478483, 1.5195, 3.098244], [5.038468, -0.0, 4.039874], [-1.088532, 1.5195, 4.039874], [9.01841, 0.0, 4.846226], [2.89141, 1.5195, 4.846226], [7.634538, -0.0, 1.730602], [1.507538, 1.5195, 1.730602], [3.180178, 0.0, 3.74872], [9.307178, 1.5195, 3.74872], [10.885902, -0.0, 1.147825], [4.758902, 1.5195, 1.147825], [-0.071186, 0.0, 4.331497], [6.055814, 1.5195, 4.331497]]}}], "superlattice": {"thicknesses_A": {"β-AlGaO₃": 13.7, "β-Ga₂O₃": 14.1}, "atoms_held": [1, 4, 7, 10, 13, 16, 19, 21, 23, 25, 26, 28, 31, 34, 37, 39, 41, 44, 46, 48, 51, 53, 54, 56, 58, 60, 63, 66, 69, 72, 75, 78, 80, 82, 85, 88, 91, 93, 95, 98], "structure_before_relaxing_A": {"symbols": ["O", "O", "O", "O", "O", "O", "O", "O", "O", "O", "O", "O", "O", "O", "O", "O", "O", "O", "O", "O", "O", "O", "O", "O", "O", "O", "O", "O", "O", "O", "Al", "Al", "Al", "Al", "Al", "Al", "Al", "Al", "Al", "Al", "Ga", "Ga", "Ga", "Ga", "Ga", "Ga", "Ga", "Ga", "Ga", "Ga", "O", "O", "O", "O", "O", "O", "O", "O", "O", "O", "O", "O", "O", "O", "O", "O", "O", "O", "O", "O", "O", "O", "O", "O", "O", "O", "O", "O", "O", "O", "Ga", "Ga", "Ga", "Ga", "Ga", "Ga", "Ga", "Ga", "Ga", "Ga", "Ga", "Ga", "Ga", "Ga", "Ga", "Ga", "Ga", "Ga", "Ga", "Ga"], "cell": [[12.254, 0.0, 0.0], [0.0, 3.039, 0.0], [5.189945, 0.0, 27.80015]], "positions": [[1.796307, 0.0, 0.633096], [12.611023, 0.0, 6.112418], [11.171739, 0.0, 11.59174], [7.923307, 1.5195, 0.633096], [6.484023, 1.5195, 6.112418], [5.044739, 1.5195, 11.59174], [5.776248, 0.0, 1.439448], [4.336964, 0.0, 6.91877], [2.89768, 0.0, 12.398092], [11.903248, 1.5195, 1.439448], [10.463964, 1.5195, 6.91877], [9.02468, 1.5195, 12.398092], [9.463234, 0.0, 2.381078], [8.02395, 0.0, 7.8604], [6.584666, 0.0, 13.339722], [3.336234, 1.5195, 2.381078], [1.89695, 1.5195, 7.8604], [12.711666, 1.5195, 13.339722], [1.351483, 0.0, 3.098244], [12.166199, 0.0, 8.577566], [7.478483, 1.5195, 3.098244], [6.039199, 1.5195, 8.577566], [5.038468, 0.0, 4.039874], [3.599184, 0.0, 9.519196], [11.165468, 1.5195, 4.039874], [9.726184, 1.5195, 9.519196], [9.01841, 0.0, 4.846226], [7.579126, 0.0, 10.325548], [2.89141, 1.5195, 4.846226], [13.706126, 1.5195, 10.325548], [7.634538, 0.0, 1.730602], [6.195254, 0.0, 7.209924], [4.75597, 0.0, 12.689246], [1.507538, 1.5195, 1.730602], [12.322254, 1.5195, 7.209924], [10.88297, 1.5195, 12.689246], [3.180178, 0.0, 3.74872], [1.740894, 0.0, 9.228042], [9.307178, 1.5195, 3.74872], [7.867894, 1.5195, 9.228042], [10.885902, 0.0, 1.147825], [9.446618, 0.0, 6.627147], [8.007334, 0.0, 12.106469], [4.758902, 1.5195, 1.147825], [3.319618, 1.5195, 6.627147], [14.134334, 1.5195, 12.106469], [12.182814, 0.0, 4.331497], [10.74353, 0.0, 9.810819], [6.055814, 1.5195, 4.331497], [4.61653, 1.5195, 9.810819], [9.82385, 0.0, 17.134389], [8.437512, 0.0, 22.775127], [3.69685, 1.5195, 17.134389], [14.564512, 1.5195, 22.775127], [13.688934, 0.0, 17.963912], [12.302596, 0.0, 23.60465], [7.561934, 1.5195, 17.963912], [6.175596, 1.5195, 23.60465], [5.233453, 0.0, 18.980772], [16.101115, 0.0, 24.62151], [11.360453, 1.5195, 18.980772], [9.974115, 1.5195, 24.62151], [10.691789, 0.0, 14.056575], [9.305451, 0.0, 19.697313], [7.919113, 0.0, 25.338051], [4.564789, 1.5195, 14.056575], [15.432451, 1.5195, 19.697313], [14.046113, 1.5195, 25.338051], [14.490308, 0.0, 15.073436], [13.10397, 0.0, 20.714174], [11.717632, 0.0, 26.354912], [8.363308, 1.5195, 15.073436], [6.97697, 1.5195, 20.714174], [5.590632, 1.5195, 26.354912], [6.101392, 0.0, 15.902959], [4.715054, 0.0, 21.543697], [15.582716, 0.0, 27.184435], [12.228392, 1.5195, 15.902959], [10.842054, 1.5195, 21.543697], [9.455716, 1.5195, 27.184435], [15.598789, 0.0, 18.292581], [14.212451, 0.0, 23.933319], [9.471789, 1.5195, 18.292581], [8.085451, 1.5195, 23.933319], [12.580453, 0.0, 14.744767], [11.194115, 0.0, 20.385505], [9.807777, 0.0, 26.026243], [6.453453, 1.5195, 14.744767], [5.067115, 1.5195, 20.385505], [15.934777, 1.5195, 26.026243], [6.568871, 0.0, 17.676138], [5.182533, 0.0, 23.316876], [12.695871, 1.5195, 17.676138], [11.309533, 1.5195, 23.316876], [9.35637, 0.0, 15.36121], [7.970032, 0.0, 21.001948], [6.583694, 0.0, 26.642686], [3.22937, 1.5195, 15.36121], [14.097032, 1.5195, 21.001948], [12.710694, 1.5195, 26.642686]]}, "structure_after_relaxing_A": {"symbols": ["O", "O", "O", "O", "O", "O", "O", "O", "O", "O", "O", "O", "O", "O", "O", "O", "O", "O", "O", "O", "O", "O", "O", "O", "O", "O", "O", "O", "O", "O", "Al", "Al", "Al", "Al", "Al", "Al", "Al", "Al", "Al", "Al", "Ga", "Ga", "Ga", "Ga", "Ga", "Ga", "Ga", "Ga", "Ga", "Ga", "O", "O", "O", "O", "O", "O", "O", "O", "O", "O", "O", "O", "O", "O", "O", "O", "O", "O", "O", "O", "O", "O", "O", "O", "O", "O", "O", "O", "O", "O", "Ga", "Ga", "Ga", "Ga", "Ga", "Ga", "Ga", "Ga", "Ga", "Ga", "Ga", "Ga", "Ga", "Ga", "Ga", "Ga", "Ga", "Ga", "Ga", "Ga"], "cell": [[12.254, 0.0, 0.0], [0.0, 3.039, 0.0], [5.189945, 0.0, 27.80015]], "positions": [[1.799517, 0.0, 0.633583], [12.611023, 0.0, 6.112418], [11.162088, -0.0, 11.594407], [7.926517, 1.5195, 0.633583], [6.484023, 1.5195, 6.112418], [5.035088, 1.5195, 11.594407], [5.776297, 0.0, 1.426126], [4.336964, 0.0, 6.91877], [2.887349, -0.0, 12.411], [11.903297, 1.5195, 1.426126], [10.463964, 1.5195, 6.91877], [9.014349, 1.5195, 12.411], [9.463212, -0.0, 2.384528], [8.02395, 0.0, 7.8604], [6.586104, 0.0, 13.325713], [3.336212, 1.5195, 2.384528], [1.89695, 1.5195, 7.8604], [12.713104, 1.5195, 13.325713], [1.349901, -0.0, 3.096207], [12.166199, 0.0, 8.577566], [7.476901, 1.5195, 3.096207], [6.039199, 1.5195, 8.577566], [5.039337, 0.0, 4.034967], [3.599184, 0.0, 9.519196], [11.166337, 1.5195, 4.034967], [9.726184, 1.5195, 9.519196], [9.01841, 0.0, 4.846226], [7.579854, 0.0, 10.323734], [2.89141, 1.5195, 4.846226], [13.706854, 1.5195, 10.323734], [7.636286, 0.0, 1.726139], [6.195254, 0.0, 7.209924], [4.744543, -0.0, 12.694233], [1.509286, 1.5195, 1.726139], [12.322254, 1.5195, 7.209924], [10.871543, 1.5195, 12.694233], [3.179213, -0.0, 3.749003], [1.740894, 0.0, 9.228042], [9.306213, 1.5195, 3.749003], [7.867894, 1.5195, 9.228042], [10.883521, -0.0, 1.152036], [9.446618, 0.0, 6.627147], [8.011094, 0.0, 12.103396], [4.756521, 1.5195, 1.152036], [3.319618, 1.5195, 6.627147], [14.138094, 1.5195, 12.103396], [12.182814, 0.0, 4.331497], [10.743867, 0.0, 9.811731], [6.055814, 1.5195, 4.331497], [4.616867, 1.5195, 9.811731], [9.82637, 0.0, 17.1337], [8.437512, 0.0, 22.775127], [3.69937, 1.5195, 17.1337], [14.564512, 1.5195, 22.775127], [13.688934, 0.0, 17.963912], [12.3039, 0.0, 23.598376], [7.561934, 1.5195, 17.963912], [6.1769, 1.5195, 23.598376], [5.233453, 0.0, 18.980772], [16.100278, -0.0, 24.619276], [11.360453, 1.5195, 18.980772], [9.973278, 1.5195, 24.619276], [10.694862, 0.0, 14.045017], [9.305451, 0.0, 19.697313], [7.921044, 0.0, 25.34273], [4.567862, 1.5195, 14.045017], [15.432451, 1.5195, 19.697313], [14.048044, 1.5195, 25.34273], [14.484317, -0.0, 15.088056], [13.10397, 0.0, 20.714174], [11.720526, 0.0, 26.337626], [8.357317, 1.5195, 15.088056], [6.97697, 1.5195, 20.714174], [5.593526, 1.5195, 26.337626], [6.096388, -0.0, 15.904712], [4.715054, 0.0, 21.543697], [15.589155, 0.0, 27.184769], [12.223388, 1.5195, 15.904712], [10.842054, 1.5195, 21.543697], [9.462155, 1.5195, 27.184769], [15.598789, 0.0, 18.292581], [14.211708, -0.0, 23.934437], [9.471789, 1.5195, 18.292581], [8.084708, 1.5195, 23.934437], [12.574625, -0.0, 14.749294], [11.194115, 0.0, 20.385505], [9.811443, 0.0, 26.022198], [6.447625, 1.5195, 14.749294], [5.067115, 1.5195, 20.385505], [15.938443, 1.5195, 26.022198], [6.569081, 0.0, 17.677214], [5.182533, 0.0, 23.316876], [12.696081, 1.5195, 17.677214], [11.309533, 1.5195, 23.316876], [9.363823, 0.0, 15.358555], [7.970032, 0.0, 21.001948], [6.582658, -0.0, 26.64717], [3.236823, 1.5195, 15.358555], [14.097032, 1.5195, 21.001948], [12.709658, 1.5195, 26.64717]]}}, "run_times": ["r²SCAN relaxation of a strained layer in the DFT code, 2 runs (20 atoms): 17 to 25 s each on 16 vCPUs (AMD EPYC).", "r²SCAN bands and permittivity of a strained layer in the DFT code, 2 runs (20 atoms): 202 to 334 s each on 16 vCPUs (AMD EPYC).", "r²SCAN, HSE06, dielectric-dependent hybrid and spin–orbit levels of a strained layer in the DFT code, 2 runs (20 atoms): 48 to 135 s each on 16 vCPUs (AMD EPYC, Intel Xeon).", "r²SCAN relaxation of the superlattice (100 atoms): 96 s on 16 vCPUs (Intel Xeon)."]}